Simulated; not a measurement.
{"formula": "CoCr2O4", "space_group": "Fd-3m", "property": "relaxed structure and ground state", "method": {"name": "r²SCAN", "program": "ABINIT 10.8.3", "in_general": "The crystal is relaxed with density functional theory in ABINIT, a plane-wave PAW code, using r²SCAN, a meta-GGA functional, with spin. DFT starts from a learned potential's guess (PET-MAD or PET-OMat) where that lies near the starting structure, and from the starting structure too where the guess goes far. A few collinear magnetic orders are tried wherever a moment survives, and the relaxation keeps the starting symmetry unless such an order lowers it. All this is at 0 K, for perfectly ordered crystals, without zero-point energy, spin–orbit coupling, a Hubbard U or long-range dispersion forces. ABINIT's PAW files are the JTH set, which was made with PBE.", "caveats": ["With this program's PAW files, the formation energies of some oxides, nitrides and fluorides lay 0.04 to 0.07 eV per atom from another program's in tests."]}, "values": {"volume_Å3_per_atom": 10.26, "density_g_per_cm3": 5.25, "formation_energy_eV_per_atom": -2.127, "band_gap_eV": 1.52, "least_direct_gap_eV": 1.57, "magnetic_order": "ferrimagnetic", "net_spin_moment_μB_per_formula_unit": 0.0, "largest_atomic_spin_moment_μB": 2.4}, "structure": {"origin_choice": 2, "cell": {"a": 8.314}, "sites": [["Co", "8a", 0.125, 0.125, 0.125], ["Cr", "16d", 0.5, 0.5, 0.5], ["O", "32e", 0.2611, 0.2611, 0.2611]], "relaxed_in": "r²SCAN", "starting_structure": "a measured one from the Crystallography Open Database", "before_relaxation": {"space_group": "Fd-3m", "origin_choice": 2, "cell": {"a": 8.335}, "sites": [["Co", "8a", 0.125, 0.125, 0.125], ["Cr", "16d", 0.5, 0.5, 0.5], ["O", "32e", 0.261, 0.261, 0.261]]}}, "measured": ["Measured at an unlisted temperature: a = 8.335 Å (Polyhedron, 1986; COD 9013147). The relaxed volume is 0.8% smaller. In the measured cell, the relaxed fractional coordinates put every atom within 0.01 Å of its measured place."], "notes_on_the_results": {"notes": ["Relaxed CoCr₂O₄: space group Fd-3m, 14 atoms in the primitive cell, 10.26 Å³ per atom, 5.25 g/cm³", "Neighbours: Co has 4 O at 1.96 Å [CoO₄ tetrahedron]. Cr has 6 O at 1.99 Å [CrO₆ octahedron, angles 85 to 95°]. O has 1 Co at 1.96 Å and 3 Cr at 1.99 Å. The shortest Cr–Cr distance is 2.94 Å, Co–Cr 3.45 Å and Co–Co 3.60 Å.", "Formation energy: −2.127 eV per atom, from ferromagnetic fcc Co (space group Fm-3m, lower in r²SCAN than its usual form), antiferromagnetic bcc Cr (space group Im-3m) and O₂ molecules.", "Magnetism: ferrimagnetic, with no net moment. Spins are opposed in half of the Cr–Cr pairs at 2.94 Å and in 3/4 of the Co–Cr pairs at 3.45 Å. The moments within atomic spheres, whose radii are about 0.4 of each atom's shortest bond and so grow with it, are Co 2.40; Cr 2.40 and −2.39; O 0.05 μB.", "This is the lowest state found from 12 collinear starts (one more did not converge). On the structure relaxed from parallel spins, rougher runs with fewer k-points give the states these energies in meV per Co or Cr atom, by the share of pairs that are opposed: this order (half of Cr–Cr at 2.95 Å, 3/4 of Co–Cr at 3.46 Å and none of Co–Co at 3.62 Å), −76; 2/3 of Cr–Cr at 2.95 Å, half of Co–Cr at 3.46 Å and half of Co–Co at 3.62 Å, −63; 2/3 of Cr–Cr at 2.95 Å, half of Co–Cr at 3.46 Å and all of Co–Co at 3.62 Å, −63; parallel, 0. With each relaxed and with the full k-points, this state lies 81 meV per Co or Cr atom below parallel spins. The list leaves out further states, from −58 up.", "This order strains the crystal by up to 0.9%, which is averaged out in the structure above.", "Band gap (r²SCAN): 1.52 eV, indirect, from a point near k = (0.76, 0.36, 0.12) to X. Both edges belong to the spin of the negative moments. The least direct gap within one spin is 1.57 eV, at X. Here k is in the reciprocal axes of the conventional cell."]}, "run_times": {"this_calculation": ["ABINIT, r²SCAN single point, 16 runs: from 97 s (14 atoms, 3×3×3 k-mesh, light settings) to 7.7 h (28 atoms, 32 k-points, spin-polarised, light settings) on 16 vCPUs, summing to 22 h.", "The learned potential PET-OMat, finite-difference Hessian to precondition DFT's relaxation, 4 runs: from 4 s (14 atoms) to 10 s (28 atoms) on 4 vCPUs, summing to 31 s.", "ABINIT, r²SCAN relaxation, 4 runs (spin-polarised): from 12 min (14 atoms, 3×3×3 k-mesh, 3 steps) to 62 min (28 atoms, 3×3×3 k-mesh, 3 steps) on 16 vCPUs (AMD EPYC), summing to 2.5 h.", "ABINIT, r²SCAN single point, unfinished (28 atoms, 32 k-points, spin-polarised, light settings): 8.0 h on 16 vCPUs (AMD EPYC).", "ABINIT, r²SCAN single point with band energies (14 atoms, 5×5×5 k-mesh, bands at 102 k-points, spin-polarised): 31 min on 16 vCPUs (AMD EPYC).", "Together these used 523 vCPU-hours."]}}